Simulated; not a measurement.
{"formula": "ZnFeSiO4·H2O", "space_group": "Cc", "property": "relaxed structure and formation energy", "method": {"name": "r²SCAN+U (U = 2.5 eV on Fe)", "program": "dft", "known_error": "On oxides and halides with a U in our tests, it missed measured formation enthalpies by 0.03 eV per atom and volumes by 1% on average. Its competing phases and elements may have used any of our builds. Put on one zero, their energies agreed within 0.13 meV per atom in nine of ten, but about one magnetic run in fifty ended in another state."}, "notes": ["A learned potential took the relaxation's first steps, and DFT finished it. No distortion of lower symmetry was looked for, except any that an order of spins or orbitals brings, so the crystal may be unstable against one.", "The hull is built from a list of measured and predicted phases of these elements, in the same method. Most of those were relaxed by a learned potential and then loosely by DFT, which in a few left the potential's cell as it was.", "The energies of the metals with a U, and of O₂, F₂ and Cl₂, each have a shift that is fitted to measured formation enthalpies.", "The formation energy leaves out zero-point energy, which matters with so much hydrogen.", "A label such as H1 counts that element's sites, in the structure's order.", "Our list of phases has no other structure of this formula, so none was compared.", "Its gap is called direct or indirect in the zone of the magnetic cell, which is twice as large as the crystal's primitive cell and folds its bands.", "In our tests on oxides, the gap in r²SCAN with a U missed measured ones by 0.5 eV on average, and was about as often too wide as too narrow.", "r²SCAN+U can choose the wrong magnetic order, or give one to a crystal that really has none."], "caution": "Some of these results are doubtful; see the notes after them.", "values": {"formation_energy_eV_per_atom": -1.904, "energy_above_hull_meV_per_atom": 17, "band_gap_eV": 2.36, "gap_is_direct": true, "least_direct_gap_eV": 2.36, "density_g_per_cm3": 3.97, "volume_Å3_per_atom": 9.67, "magnetic_order": "antiferromagnetic", "kind_of_order_is_decided_in_this_method": true, "net_moment_μB_per_formula_unit": 0.0, "dimensions_of_bonding": 3, "is_polar": true, "nearest_neighbours_Å": {"H–O": 0.99, "Si–O": 1.62, "Zn–O": 1.94, "Fe–O": 2.03}, "neighbours": {"Zn": "4 O (2 at 1.94, 1 at 1.95 and 1 at 1.97 Å) [ZnO₄ tetrahedron, angles 98 to 118°]", "Fe": "6 O at 2.03 to 2.29 Å [FeO₆ octahedron, uneven bonds, angles 79 to 108°]", "H1": "1 O at 0.99 Å, facing 1 O at 1.80 Å (O–H···O 165°)", "H2": "1 O at 1.00 Å, facing 1 O at 1.70 Å (O–H···O 167°)", "Si": "4 O (1 at 1.62, 2 at 1.64 and 1 at 1.65 Å) [SiO₄ tetrahedron]", "O1": "1 Si at 1.65 Å, 1 Zn at 1.97 Å (Si–O–Zn 115°) and 1 Fe at 2.29 Å", "O2": "1 Si at 1.64 Å, 1 Zn at 1.95 Å and 1 Fe at 2.03 Å", "O3": "2 H at 0.99 and 1.00 Å (104° apart) and 2 Fe at 2.19 and 2.28 Å (Fe–O–Fe 93°)", "O4": "1 Si at 1.64 Å and 2 Zn at 1.94 Å", "O5": "1 Si at 1.62 Å and 2 Fe at 2.13 and 2.20 Å"}, "shortest_distances_of_other_pairs_Å": {"Zn–Si": 3.05, "Zn–Zn": 3.08, "Fe–Si": 3.17, "Fe–Fe": 3.24, "Zn–Fe": 3.31}, "lowest_mixture_of_other_formulas": [{"formula": "Fe2SiO4", "space_group": "Pnma", "share_of_atoms": 0.35, "formation_energy_eV_per_atom": -2.203, "structure_is_from": "the Materials Project"}, {"formula": "Zn2SiO4", "space_group": "R-3", "share_of_atoms": 0.35, "formation_energy_eV_per_atom": -2.347, "structure_is_from": "the Materials Project"}, {"formula": "H2O", "space_group": "Cmc2_1", "share_of_atoms": 0.3, "formation_energy_eV_per_atom": -1.094, "structure_is_from": "the Materials Project"}], "energy_above_that_mixture_meV_per_atom": 17}, "structure": {"cell": {"a": 5.001, "b": 15.533, "c": 5.168, "beta": 105.56}, "sites": [["Zn", "4a", 0, 0.2484, 0], ["Fe", "4a", 0.1633, 0.4373, 0.377], ["H", "4a", 0.2024, 0.0154, 0.1106], ["H", "4a", 0.3892, 0.0837, 0.3006], ["Si", "4a", 0.5, 0.363, 0.987], ["O", "4a", 0.3416, 0.1403, 0.5655], ["O", "4a", 0.3845, 0.3543, 0.6587], ["O", "4a", 0.3926, 0.0398, 0.1609], ["O", "4a", 0.3898, 0.279, 0.1195], ["O", "4a", 0.3967, 0.4522, 0.0912]], "relaxed_in": "r²SCAN+U (U = 2.5 eV on Fe)", "before_relaxation": {"source": "a calculated one from the Open Quantum Materials Database", "space_group": "Cc", "cell": {"a": 4.947, "b": 15.548, "c": 5.154, "beta": 105.13}, "sites": [["Zn", "4a", 0, 0.2477, 0], ["Fe", "4a", 0.1548, 0.4384, 0.3696], ["H", "4a", 0.1937, 0.0152, 0.1051], ["H", "4a", 0.3865, 0.0851, 0.2954], ["Si", "4a", 0.4999, 0.3642, 0.9831], ["O", "4a", 0.3473, 0.1383, 0.5596], ["O", "4a", 0.3789, 0.3556, 0.6539], ["O", "4a", 0.3876, 0.0412, 0.1506], ["O", "4a", 0.3959, 0.2784, 0.1162], ["O", "4a", 0.3995, 0.4541, 0.091]]}}, "notes_on_the_results": {"notes": ["Through its 4 O, Zn shares corners with 2 Zn (Zn–O–Zn 105°), 2 Fe and 4 Si. Through its 6 O, Fe shares edges with 2 Fe, and corners with 2 Zn and 4 Si. Through its 4 O, Si shares corners with 4 Zn and 4 Fe.", "The formation energy is relative to hcp Zn, Fe's fitted energy, H₂ molecules, diamond Si and O₂'s fitted energy.", "Occupations of the d shells' natural orbitals, out of 1 for each spin, with U = 2.5 eV on Fe: Fe, majority 1.00 × 4, 0.99 and minority 0.99, 0.10, 0.07, 0.03 × 2.", "The electrons with a U may settle in several states, and this is the lowest that a search found in this cell."]}, "run_times": {"relaxation_and_ground_state": ["The learned potential PET-OMat, first guess at the structure, which DFT may not use (20 atoms): 15 s on 4 vCPUs (AMD EPYC).", "r²SCAN+U single point, 7 runs (20 atoms, 60 k-points): from 27 s (light settings) to 1.7 min (spin-polarised) on 4 vCPUs (Intel Xeon), summing to 7.7 min.", "r²SCAN+U single point, 15 runs (spin-polarised): from 17 s (20 atoms, 96 k-points, light settings) to 2.4 min (40 atoms, 120 k-points) on 16 vCPUs (Intel Xeon), summing to 10 min.", "r²SCAN+U search for the lowest filling of the orbitals (20 atoms, 15 k-points, spin-polarised, light settings): 3.5 min on 4 vCPUs (Intel Xeon).", "r²SCAN+U search for the lowest filling of the orbitals (40 atoms, 12 k-points, spin-polarised, light settings): 32 s on 16 vCPUs (Intel Xeon).", "r²SCAN+U relaxation (20 atoms, 60 k-points, spin-polarised, 7 steps): 56 s on 16 vCPUs (Intel Xeon).", "r²SCAN+U single point with band energies, 2 runs (40 atoms, 120 k-points, spin-polarised): 98 s (bands at 8 k-points) and 3.2 min (bands at 116 k-points) on 16 vCPUs (Intel Xeon).", "Together these used 5.2 vCPU-hours."]}}